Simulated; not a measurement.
{"formula": "C4H8N6", "space_group": "P2_1/c", "property": "band gap", "method": {"name": "HSE06, without phonons or spin–orbit coupling, but for the values that name the coupling", "program": "dft", "known_error": "In our tests on crystals of molecules or rare-gas atoms, HSE06's gap was 2 to 4.6 eV narrower than our G₀W₀'s and 3.8 narrower than one measured band gap, though 0.3 above one edge of absorption."}, "notes": ["HSE06's band edges were sought on its k-mesh, at points where the ground state's bands lie at or near their edges, and where its own levels pointed to a narrower gap. So a place that symmetry doesn't fix is usually taken from those bands, and is only rough.", "Coordinates of k are in the reciprocal axes of the conventional cell."], "structure": {"cell": {"a": 7.276, "b": 7.425, "c": 11.811, "beta": 98.54}, "sites": [["C", "4e", 0.114, 0.2414, 0.059], ["C", "4e", 0.1212, 0.1679, 0.2699], ["C", "4e", 0.1669, 0.1136, 0.156], ["C", "4e", 0.376, 0.727, 0.053], ["H", "4e", 0.0291, 0.6873, 0.2357], ["H", "4e", 0.0215, 0.1551, 0.584], ["H", "4e", 0.0497, 0.173, 0.9818], ["H", "4e", 0.1697, 0.0677, 0.3348], ["H", "4e", 0.1855, 0.2021, 0.7954], ["H", "4e", 0.239, 0.1937, 0.5373], ["H", "4e", 0.3856, 0.6518, 0.2211], ["H", "4e", 0.4812, 0.5009, 0.1287], ["N", "4e", 0.2512, 0.5387, 0.6542], ["N", "4e", 0.2867, 0.5325, 0.4477], ["N", "4e", 0.3007, 0.6058, 0.5557], ["N", "4e", 0.3499, 0.6532, 0.3861], ["N", "4e", 0.4059, 0.6963, 0.9457], ["N", "4e", 0.4099, 0.6159, 0.1414]], "relaxed_in": "r²SCAN+rVV10", "starting_structure": "a measured one from the Crystallography Open Database"}, "values": {"band_gap_eV": 4.3, "gap_type": "indirect", "valence_top_at": "near k = (0.49, 0.39, −0.01)", "conduction_bottom_at": "zone-boundary point k = (0.5, 0, 0)", "least_direct_gap_eV": 4.36, "least_direct_gap_at": "zone-boundary point k = (0.5, 0, 0)", "band_gap_with_spin_orbit_eV": 4.3}, "ground_state": {"method": "r²SCAN+rVV10", "program": "dft", "energy_above_hull_meV_per_atom": 265, "band_gap_eV": 3.33, "magnetic_order": "none"}, "notes_on_the_results": {"notes": ["Spin–orbit coupling doesn't change the gap in r²SCAN on this structure, and so is taken not to change HSE06's."]}, "run_times": {"this_property": ["HSE06 single point with band energies (72 atoms, 12 k-points, bands at 7 k-points): 72 s on 16 vCPUs (Intel Xeon).", "r²SCAN single point, 2 runs (72 atoms): 10 s (18 k-points) and 19 s (60 k-points) on 16 vCPUs (Intel Xeon).", "r²SCAN single point with band energies, 3 runs (72 atoms, 18 k-points): from 6 s (bands at 15 k-points) to 35 s (bands at 70 k-points) on 16 vCPUs, summing to 69 s.", "r²SCAN+SOC single point with band energies (72 atoms, 18 k-points, with a search for the band edges over many further k-points): 55 s on 16 vCPUs (Intel Xeon).", "Together these used 60 vCPU-minutes.", "Of these, the runs added for a study of the band edges with spin–orbit coupling (methods run: r²SCAN, r²SCAN+SOC) used 41 vCPU-minutes.", "A calculation may also rest on runs that weren't added for it."]}}